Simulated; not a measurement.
{"material": "amorphous Al₉₀Sc₁₀ oxide", "family": "amorphous high-κ oxides", "design": {"base": "Al", "second": "Sc", "second_percent": 10, "third": null, "third_percent": 0, "fourth": null, "fourth_percent": 0, "nitrogen": 0}, "nominal_atomic_percent": {"Al": 36.0, "O": 60.0, "Sc": 4.0}, "method": "One cell of this glass, which learned potentials quenched from the melt and DFT then relaxed. One cell's values scatter about the glass's. Springs kept the hot anions from pairing. So fast a quench leaves more disorder than a real glass has, and the composition may really crystallise or unmix. VASP then calculated the cells in r²SCAN+rVV10 at one k-point, without spin. A cell counts as relaxed if no force is over 0.15 eV/Å. A learned potential proposes how the ions follow a strain or a field, and directions in which it slides are pinned. That can leave one cell's modulus a fifth too high. The moduli are Voigt's averages, an upper bound. Neighbours are counted within 1.32 times the cation's usual distance to its three nearest anions, and their means are over the cations. The mean bond length averages each kind of bond's median. The formation energy is from the elements' crystals and molecules, whose runs had their own cutoff and k-meshes, with no correction. The electrons' responses are plain r²SCAN's. The spectrum is of independent electrons on a finer mesh, with the empty bands raised by HSE06's shift. Tauc's line is fitted where α is 30,000 to 200,000 per cm, and no gap is given where it ends well below the cells' lowest transitions. The index is at 633 nm, from ε∞ in a finite field, with that spectrum's dispersion.", "check_against_measurements": {"summary": "Against measurements on dense films and bulk glasses of oxides and oxynitrides, this method's mean error, and its root-mean-square error in a change, were: density 1% low and 5% (45 cases); Young's modulus 18% low and 21% (29 cases); index 1% high and 3% (34 cases); dielectric constant κ 3% low and 37% (76 cases); Tauc gap 13% low and 23% (31 cases, and 1 with no value). Over amorphous materials of all sorts, they were 1% high and 2% for 50 bond lengths, and 1% high and 13% for 53 coordination numbers. No formation energy or thermal conductivity was compared.", "properties": {"density": {"bar": "met", "least_change_taken_as_resolved": "12%"}, "Young's modulus": {"bar": "missed, with an error in a change of 21% (23% among films), against a bar of 11% and 64% for predicting no change", "least_change_taken_as_resolved": "26%"}, "refractive index": {"bar": "missed, with an error in a change of 4.1% among films, against a bar of 3.5% and 19% for predicting no change", "least_change_taken_as_resolved": "7%"}, "dielectric constant κ": {"bar": "missed, with an error in a change of 37% (45% among films), against a bar of 15% and 90% for predicting no change", "least_change_taken_as_resolved": "57%"}, "Tauc gap": {"bar": "missed, with an error in a change of 23%, against a bar of 9% and 39% for predicting no change", "least_change_taken_as_resolved": "26%"}, "mean bond length": {"bar": "missed, with an error in a change of 2.7% among films, against a bar of 2% and 22% for predicting no change", "least_change_taken_as_resolved": "4%"}, "mean coordination number": {"bar": "missed, with an error in a change of 13% (15% among films), against a bar of 10% and 69% for predicting no change", "least_change_taken_as_resolved": "17%"}}}, "atoms_in_the_cell": {"Al": 36, "O": 60, "Sc": 4}, "density_g_per_cm3": 3.267, "youngs_modulus_gpa": 141.553, "mean_coordination": 4.725, "mean_bond_length_angstrom": 1.851, "formation_energy_ev_per_atom": -3.276, "static_dielectric_constant": 10.594, "refractive_index": 1.723, "tauc_gap_ev": 6.034, "bulk_modulus_gpa": 136.492, "shear_modulus_gpa": 53.329, "electronic_dielectric_constant": 2.922, "hse06_gap_between_levels_at_gamma_ev": 5.501, "failures": [], "structure_from_the_learned_potential": {"cubic_cell_side_angstrom": 10.241, "positions_angstrom": {"Al": [[2.237, 9.593, 3.555], [0.673, 4.387, 4.964], [8.616, 2.41, 6.439], [0.838, 1.642, 4.525], [4.698, 4.802, 8.416], [2.635, 3.05, 7.072], [0.75, 4.047, 1.942], [7.445, 8.151, 1.807], [1.069, 6.518, 10.089], [2.78, 6.602, 3.956], [0.242, 7.422, 2.301], [9.026, 2.544, 9.704], [6.953, 8.309, 4.498], [9.688, 7.177, 5.587], [3.833, 6.116, 0.994], [8.543, 7.142, 9.106], [6.36, 6.036, 9.941], [3.526, 7.916, 9.014], [4.152, 9.102, 1.061], [5.873, 5.572, 2.936], [9.565, 9.548, 0.028], [5.772, 3.99, 5.574], [3.256, 1.639, 1.715], [8.426, 4.878, 4.297], [3.483, 3.615, 4.189], [1.312, 1.264, 8.988], [1.86, 9.416, 6.7], [4.364, 8.318, 5.866], [6.815, 6.301, 6.7], [9.628, 4.962, 7.553], [6.405, 1.213, 7.181], [8.259, 3.107, 1.918], [4.059, 0.832, 8.902], [2.503, 3.577, 9.962], [5.784, 2.827, 10.036], [2.27, 6.194, 7.054]], "O": [[6.728, 7.132, 3.181], [6.986, 5.333, 5.113], [5.507, 5.471, 1.183], [0.876, 0.056, 7.818], [5.017, 1.844, 1.213], [5.427, 0.1, 6.307], [9.056, 3.323, 8.083], [9.016, 8.782, 8.759], [5.102, 4.235, 3.876], [0.274, 3.307, 3.491], [8.101, 0.959, 7.503], [1.988, 7.103, 8.565], [2.184, 3.11, 1.416], [2.238, 4.897, 4.118], [3.177, 7.714, 0.621], [9.671, 3.462, 0.876], [6.924, 9.814, 3.625], [5.826, 8.986, 1.423], [1.464, 3.002, 8.618], [3.087, 4.72, 7.568], [3.402, 8.753, 7.294], [3.141, 10.113, 2.063], [7.726, 6.972, 0.481], [0.807, 5.395, 6.524], [3.223, 6.855, 5.66], [6.816, 2.628, 6.128], [7.466, 2.389, 0.409], [6.346, 4.372, 9.282], [4.117, 3.048, 5.8], [2.441, 5.29, 0.15], [8.106, 1.677, 2.859], [1.509, 2.896, 5.686], [1.973, 0.25, 5.266], [0.369, 8.139, 0.583], [3.244, 2.001, 3.539], [5.516, 5.102, 6.917], [3.164, 1.341, 7.453], [4.148, 3.426, 9.456], [8.223, 9.753, 1.126], [10.017, 1.035, 9.891], [1.635, 7.869, 3.373], [8.679, 6.312, 6.796], [9.852, 5.964, 4.282], [2.731, 1.251, 10.064], [4.268, 9.46, 9.538], [8.523, 8.566, 5.369], [9.535, 1.147, 5.393], [5.675, 1.527, 8.744], [9.868, 5.914, 9.099], [4.019, 6.377, 2.786], [7.652, 4.502, 2.76], [9.042, 8.203, 2.838], [0.658, 8.229, 6.254], [0.715, 0.376, 3.202], [0.58, 5.818, 1.65], [3.852, 9.206, 4.445], [6.971, 6.806, 8.41], [9.203, 3.897, 5.618], [5.994, 7.692, 5.855], [4.607, 6.429, 9.26]], "Sc": [[8.958, 10.209, 3.569], [9.302, 9.723, 6.972], [3.941, 0.944, 5.365], [6.641, 0.631, 1.835]]}}, "structure_relaxed_by_dft": {"cubic_cell_side_angstrom": 10.238, "positions_angstrom": {"Al": [[2.232, 9.597, 3.558], [0.677, 4.396, 4.958], [8.606, 2.401, 6.429], [0.834, 1.656, 4.526], [4.686, 4.804, 8.411], [2.632, 3.062, 7.076], [0.745, 4.046, 1.934], [7.452, 8.139, 1.801], [1.073, 6.52, 10.091], [2.802, 6.624, 3.982], [0.243, 7.415, 2.311], [9.018, 2.539, 9.692], [6.974, 8.292, 4.494], [9.7, 7.15, 5.604], [3.828, 6.118, 1.012], [8.541, 7.126, 9.086], [6.354, 6.034, 9.935], [3.528, 7.921, 9.019], [4.15, 9.096, 1.073], [5.871, 5.572, 2.932], [9.559, 9.538, 0.025], [5.771, 3.98, 5.565], [3.245, 1.634, 1.708], [8.422, 4.866, 4.289], [3.482, 3.622, 4.181], [1.302, 1.263, 8.986], [1.862, 9.406, 6.7], [4.414, 8.394, 5.898], [6.809, 6.287, 6.698], [9.633, 4.948, 7.547], [6.395, 1.179, 7.166], [8.247, 3.108, 1.901], [4.047, 0.835, 8.901], [2.502, 3.58, 9.956], [5.78, 2.815, 10.015], [2.271, 6.218, 7.05]], "O": [[6.738, 7.123, 3.177], [6.987, 5.319, 5.113], [5.5, 5.474, 1.18], [0.878, 0.054, 7.816], [5.008, 1.837, 1.198], [5.401, 0.057, 6.298], [9.05, 3.314, 8.069], [9.01, 8.772, 8.753], [5.106, 4.222, 3.862], [0.289, 3.306, 3.49], [8.094, 0.945, 7.49], [1.985, 7.114, 8.57], [2.184, 3.112, 1.414], [2.251, 4.916, 4.137], [3.173, 7.71, 0.631], [9.668, 3.456, 0.868], [6.939, 9.802, 3.627], [5.825, 8.969, 1.435], [1.459, 3.004, 8.615], [3.073, 4.734, 7.566], [3.402, 8.773, 7.314], [3.138, 10.11, 2.068], [7.728, 6.962, 0.473], [0.802, 5.419, 6.511], [3.245, 6.89, 5.681], [6.801, 2.597, 6.106], [7.46, 2.387, 0.395], [6.335, 4.369, 9.286], [4.111, 3.058, 5.796], [2.447, 5.289, 0.153], [8.098, 1.679, 2.844], [1.511, 2.905, 5.685], [1.957, 0.256, 5.273], [0.367, 8.136, 0.587], [3.241, 2.003, 3.536], [5.517, 5.079, 6.917], [3.165, 1.357, 7.448], [4.138, 3.41, 9.43], [8.212, 9.748, 1.116], [10.002, 1.03, 9.881], [1.638, 7.869, 3.379], [8.674, 6.3, 6.809], [9.844, 5.955, 4.277], [2.715, 1.25, 10.063], [4.262, 9.467, 9.554], [8.534, 8.542, 5.379], [9.531, 1.152, 5.392], [5.67, 1.514, 8.727], [9.875, 5.904, 9.094], [4.031, 6.385, 2.802], [7.647, 4.499, 2.753], [9.04, 8.209, 2.833], [0.669, 8.216, 6.254], [0.72, 0.389, 3.204], [0.581, 5.817, 1.649], [3.834, 9.221, 4.457], [6.961, 6.799, 8.406], [9.202, 3.891, 5.612], [6.009, 7.685, 5.851], [4.603, 6.436, 9.25]], "Sc": [[8.962, 10.221, 3.552], [9.305, 9.706, 6.966], [3.914, 0.962, 5.368], [6.631, 0.617, 1.835]]}}, "run_times": ["melt and quench on the learned potential PET-MAD-S 1.6 (with VASP's single points, to correct its pressure), 6 runs (100 atoms): 3,145 to 6,702 s each on 4 vCPUs (AMD EPYC, Intel Xeon).", "r²SCAN+rVV10 relaxation in VASP, 6 runs (100 atoms): 224 to 351 s each on 16 vCPUs (AMD EPYC, Intel Xeon).", "r²SCAN response to a field in VASP, 4 runs (100 atoms): 936 to 1,339 s each on 16 vCPUs (AMD EPYC).", "r²SCAN+rVV10 force constants in VASP, 4 runs (100 atoms): 398 to 1,017 s each on 16 vCPUs (AMD EPYC, Intel Xeon).", "r²SCAN+rVV10 elastic constants in VASP, 6 runs (100 atoms): 614 to 1,135 s each on 16 vCPUs (AMD EPYC, Intel Xeon).", "HSE06 levels in VASP, 4 runs (100 atoms): 128 to 196 s each on 16 vCPUs (AMD EPYC).", "r²SCAN optical spectrum in VASP, 4 runs (100 atoms): 262 to 438 s each on 16 vCPUs (AMD EPYC, Intel Xeon)."]}